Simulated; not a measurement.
{"formula": "OsS2", "space_group": "Pa-3", "property": "an insulator's band gap by Slater's half-occupation idea, a semilocal stand-in for GW", "method": {"name": "the DFT-1/2 method, starting from the crystal as relaxed in r²SCAN", "program": "VASP 6.6.1; Quantum ESPRESSO 7.5 for the free atoms' tabulated potentials", "run_in": "PBEsol-1/2", "in_general": "Ferreira, Marques and Teles's method (2008) adds to PBEsol the change in an atom's potential on losing half an electron, cut off to give the widest gap. It is self-consistent, without spin–orbit coupling. Against Tran and Blaha's measured gaps (2017), ours average 0.3 eV too wide for 32 semiconductors (at worst 1.0), and too narrow for five wide-gap oxides (0.5), seven wide-gap halides (1.0), and copper(I) oxide and halides (0.9). Quantum ESPRESSO's atomic code gives that change in the potential, and VASP the levels. Our own scripts trim the change, add it to the PAW data, choose the shells and radii, and find the band edges.", "caveats": ["Its base functional and its rule for d shells were kept here partly because the alternatives overshot measured gaps further, and this crystal may have been among those compared."]}, "structure": {"cell": {"a": 5.638}, "sites": [["Os", "4a", 0, 0, 0], ["S", "8c", 0.385, 0.385, 0.385]], "relaxed_in": "r²SCAN", "starting_structure": "a measured one from the Crystallography Open Database"}, "values": {"band_gap_in_PBEsol-1/2_in_eV": 0.97, "excess_of_the_least_direct_gap_over_the_band_gap_in_PBEsol-1/2_in_eV": 0.43}, "notes_on_the_results": {"notes": ["Band gap in PBEsol-1/2, by VASP, on the structure that r²SCAN gave: 0.97 eV, indirect, from a point near k = (0.43, 0, 0) to Γ. The least direct gap is 1.39 eV, at Γ. Here k is in the reciprocal axes of the conventional cell.", "In plain PBEsol, the valence top's projection on the atoms' orbitals is 82% Os d and 11% S p. Half an electron was taken from Os 5d.", "The radius was scanned on a coarser k-mesh, where plain PBEsol gives no gap. With Os 5d's potential cut off at 1.77, 2.07 and 2.43 Å, the gap is 0.87, 0.97 and 0.79 eV, so 2.03 Å was taken, at the peak of a curve through those.", "With the correction, the projection is 77% Os d and 16% S p at the valence top, and 83% S p at the conduction bottom.", "Band gap in r²SCAN itself, by our DFT code in the ground state: 0.15 eV, indirect, from a point near k = (0.45, 0, 0) to Γ."]}, "run_times": {"this_calculation": ["VASP, PBEsol-1/2 ground state and band-edge search, with the coarser runs that choose the correction (12 atoms, 5×5×5 k-mesh): 2.4 min on 16 vCPUs (AMD EPYC)."]}}